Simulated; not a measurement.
{"formula": "BaCoF4", "space_group": "Cmc2_1", "property": "a calculation that gave no result", "of": "the electronic and static permittivities, Born charges and optical vibrations at Γ", "method": {"name": "the dielectric response, starting from the crystal as relaxed in revPBE+D3", "program": "our DFT code", "in_general": "Perturbation theory gives the electronic permittivity and, except in most magnets, the Born charges. Where it can't take the ground state's functional, another stands in. Harmonic vibrations give the ions' part. Against measurements, r²SCAN's electronic permittivity was typically 5% off (HSE06's 2%), at worst 31% high or 66% low, and the top frequency 3%. Across 120 crystals, r²SCAN's static permittivity was typically 4% off below 20, and 21% above. Our DFT code gives the electrons' response and force constants. A repeat uses VASP. Our own scripts take slopes where runs give only forces or Berry phases, impose symmetry and sum rules, find the modes, and apply Gonze and Lee's formulas."}, "notes": ["Its times may leave out other runs that it had begun."], "structure": {"cell": {"a": 4.243, "b": 14.86, "c": 5.924}, "sites": [["Ba", "4a", 0, 0.1472, 0], ["Co", "4a", 0, 0.4128, 0.044], ["F", "4a", 0, 0.0789, 0.554], ["F", "4a", 0, 0.2997, 0.2394], ["F", "4a", 0, 0.3364, 0.7644], ["F", "4a", 0, 0.4707, 0.366]], "relaxed_in": "revPBE+D3", "starting_structure": "a measured one from the Crystallography Open Database"}, "notes_on_the_results": {"notes": ["The electrons settled in another state."]}, "run_times": {"this_calculation": ["Our DFT code, revPBE+D3 DFPT Γ-point phonons, permittivity and Born charges with their ground state (24 atoms, 60 k-points, 144-point k-mesh for the field's response in a reduced basis, spin-polarised): 31 min on 16 vCPUs (AMD EPYC)."]}}